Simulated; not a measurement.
{"series": "The ions of SiMe₂₋ₙ(NMe2)ₙ, in the gas", "what_changes": "the number of Me ligands that NMe2 replaces, n", "about": "These values are gathered from the members' own records, and the series may have further members that aren't given here. A pair of members is compared in the methods that have both. The methods disagree on it if two put it in opposite orders, each by more than any stated margin, and it's otherwise too close to tell if one is within that margin. Signs are counted likewise. A percentage is null where the mean size is within the margin. Agreement between methods doesn't show that they're right.", "quantities": [{"quantity": "the vertical ionisation energy, in eV", "methods_and_checks": ["Single points in PySCF, in a triple-zeta basis with diffuse functions (quadruple zeta for CCSD(T)), on ωB97X-D3(BJ) structures, with a shared spin–orbit shift and, unless the value is vertical, zero-point energy. A member may never have been made. The check that follows covers only the members that are marked as within it. On 58 measured vertical ionisation energies of main-group molecules (all closed-shell, and mostly halides, hydrides and organics), ωB97M-V is off by a mean of 0.14 eV (1.3%), which passes the limit of 3% that was set beforehand, as do its trends."], "members": [{"member": "SiMe2", "ωB97M-V": 8.19, "PBE0-D3(BJ)": 8.04, "r²SCAN-D4": 7.96, "B2GP-PLYP-D3(BJ)": 8.11, "CCSD(T)": 8.3}, {"member": "Si(NMe2)2", "ωB97M-V": 7.79, "PBE0-D3(BJ)": 7.54, "r²SCAN-D4": 7.37, "B2GP-PLYP-D3(BJ)": 7.69, "CCSD(T)": 7.81}], "agreement": {"margin": 0.05, "all methods": {"on_each_member's_sign": {"agree": 2, "disagree": 0}, "on_each_pair's_order": {"agree": 1, "disagree": 0}}, "PBE0-D3(BJ) against ωB97M-V": {"on_each_member's_sign": {"agree": 2, "disagree": 0}, "on_each_pair's_order": {"agree": 1, "disagree": 0}, "mean_difference": -0.2, "mean_absolute_difference_as_percent_of_the_mean_size": 2.5, "mean_absolute_difference_in_changes_between_members_as_percent_of_their_mean_size": 25.0}, "r²SCAN-D4 against ωB97M-V": {"on_each_member's_sign": {"agree": 2, "disagree": 0}, "on_each_pair's_order": {"agree": 1, "disagree": 0}, "mean_difference": -0.325, "mean_absolute_difference_as_percent_of_the_mean_size": 4.1, "mean_absolute_difference_in_changes_between_members_as_percent_of_their_mean_size": 47.5}, "B2GP-PLYP-D3(BJ) against ωB97M-V": {"on_each_member's_sign": {"agree": 2, "disagree": 0}, "on_each_pair's_order": {"agree": 1, "disagree": 0}, "mean_difference": -0.09, "mean_absolute_difference_as_percent_of_the_mean_size": 1.1, "mean_absolute_difference_in_changes_between_members_as_percent_of_their_mean_size": 5.0}, "CCSD(T) against ωB97M-V": {"on_each_member's_sign": {"agree": 2, "disagree": 0}, "on_each_pair's_order": {"agree": 1, "disagree": 0}, "mean_difference": 0.065, "mean_absolute_difference_as_percent_of_the_mean_size": 0.8, "mean_absolute_difference_in_changes_between_members_as_percent_of_their_mean_size": 22.5}}}, {"quantity": "the adiabatic ionisation energy, in eV", "methods_and_checks": ["Single points in PySCF, in a triple-zeta basis with diffuse functions (quadruple zeta for CCSD(T)), on ωB97X-D3(BJ) structures, with a shared spin–orbit shift and, unless the value is vertical, zero-point energy. A member may never have been made. Each ion has the lowest form that any start reached. Other isomers weren't searched for, and may lie lower. The check that follows covers only the members that are marked as within it. On 34 measured adiabatic ionisation energies of main-group molecules (mostly small hydrides, halides and alkyls, and none of Ga, In, Sn or Zn), ωB97M-V is off by a mean of 0.16 eV (1.6%), which passes the limit of 3% that was set beforehand, as do its trends."], "members": [{"member": "SiMe2", "ωB97M-V": 7.74, "PBE0-D3(BJ)": 7.56, "r²SCAN-D4": 7.48, "B2GP-PLYP-D3(BJ)": 7.64, "CCSD(T)": 7.85}, {"member": "Si(NMe2)2", "ωB97M-V": 7.56, "PBE0-D3(BJ)": 7.34, "r²SCAN-D4": 7.23, "B2GP-PLYP-D3(BJ)": 7.38, "CCSD(T)": 7.53}], "agreement": {"margin": 0.05, "all methods": {"on_each_member's_sign": {"agree": 2, "disagree": 0}, "on_each_pair's_order": {"agree": 1, "disagree": 0}}, "PBE0-D3(BJ) against ωB97M-V": {"on_each_member's_sign": {"agree": 2, "disagree": 0}, "on_each_pair's_order": {"agree": 1, "disagree": 0}, "mean_difference": -0.2, "mean_absolute_difference_as_percent_of_the_mean_size": 2.6, "mean_absolute_difference_in_changes_between_members_as_percent_of_their_mean_size": 22.2}, "r²SCAN-D4 against ωB97M-V": {"on_each_member's_sign": {"agree": 2, "disagree": 0}, "on_each_pair's_order": {"agree": 1, "disagree": 0}, "mean_difference": -0.295, "mean_absolute_difference_as_percent_of_the_mean_size": 3.9, "mean_absolute_difference_in_changes_between_members_as_percent_of_their_mean_size": 38.9}, "B2GP-PLYP-D3(BJ) against ωB97M-V": {"on_each_member's_sign": {"agree": 2, "disagree": 0}, "on_each_pair's_order": {"agree": 1, "disagree": 0}, "mean_difference": -0.14, "mean_absolute_difference_as_percent_of_the_mean_size": 1.8, "mean_absolute_difference_in_changes_between_members_as_percent_of_their_mean_size": 44.4}, "CCSD(T) against ωB97M-V": {"on_each_member's_sign": {"agree": 2, "disagree": 0}, "on_each_pair's_order": {"agree": 1, "disagree": 0}, "mean_difference": 0.04, "mean_absolute_difference_as_percent_of_the_mean_size": 0.9, "mean_absolute_difference_in_changes_between_members_as_percent_of_their_mean_size": 77.8}}}, {"quantity": "the peak of the total cross section for ionisation by electrons, in Å²", "methods_and_checks": ["The binary-encounter-Bethe (BEB) model, on PySCF's Hartree–Fock orbitals with its threshold moved to DFT's ionisation energy, or on G₀W₀'s levels from ωB97X-D3(BJ). Both have core potentials beyond Ne. On 13 measured peak cross sections of main-group molecules (etchants, CO2 and halides of Si, Ga, Ge and Sn), BEB on Hartree–Fock's levels is off by a mean of 1.54 Å² (20.6%), and it misses the limits that were set beforehand (20% in values, 50% in their differences, and 85% of those with the right sign). On those 13, BEB on G₀W₀'s levels is off by 22.7%, and misses the limits too. On 7 more (alcohols, oxides of nitrogen and C2H2), which are too few to judge, the two are off by 12.5% and 20.6%, or 16.1% and 19.5% with a rough value for SiMe4."], "members": [{"member": "SiMe2", "BEB on Hartree–Fock's levels": 9.86, "BEB on G₀W₀'s levels": 10.6}, {"member": "Si(NMe2)2", "BEB on Hartree–Fock's levels": 18.7, "BEB on G₀W₀'s levels": 20.9}], "agreement": {"BEB on G₀W₀'s levels against BEB on Hartree–Fock's levels": {"on_each_member's_sign": {"agree": 2, "disagree": 0}, "on_each_pair's_order": {"agree": 1, "disagree": 0}, "mean_difference": 1.47, "mean_absolute_difference_as_percent_of_the_mean_size": 10.3, "mean_absolute_difference_in_changes_between_members_as_percent_of_their_mean_size": 16.5}}}, {"quantity": "the mean static electronic polarisability, in Å³", "methods_and_checks": ["ωB97M-V without its VV10 term, in PySCF, with all electrons in x2c-TZVPPall and diffuse functions. The polarisability is the electronic part alone, from the dipole in small static fields. The check that follows covers only the members that are marked as within it. On 16 measured polarisabilities (of hydrides, halides, three metallocenes and OsO4), ωB97M-V is off by a mean of 0.31 Å³ (3.6%), which passes the limit of 6% that was set beforehand, as do its trends."], "members": [{"member": "SiMe2", "ωB97M-V": 9.21}, {"member": "Si(NMe2)2", "ωB97M-V": 15.3}]}]}